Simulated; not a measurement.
{"formula": "C16H12BF4FeNO2", "space_group": "P-1", "property": "refractive index and optical absorption", "method": {"name": "r²SCAN+rVV10 by independent particles, moved to HSE06's gap, without excitons, local fields, phonons or spin–orbit coupling", "program": "dft", "known_error": "In our tests on three crystals of molecules or rare-gas atoms the refractive index was 6 to 9% too high, partly because their relaxed cells are denser than the measured ones."}, "notes": ["The onsets rest on HSE06's gap, which is too narrow in such crystals, and leave out excitons, which lower a real edge and so take back much of that error, or reverse it. In our two tests, that gap lay 0.3 and 0.4 eV above the measured edge of absorption.", "Coordinates of k are in the reciprocal axes of the conventional cell.", "The remaining notes are on the crystal's structure and ground state.", "In a crystal of molecules, the gap in r²SCAN+rVV10 was typically 35 to 45% narrower than by G₀W₀ in our tests."], "caution": "Some of these results are doubtful; see the notes after them.", "structure": {"cell": {"a": 7.7, "b": 9.153, "c": 10.698, "alpha": 89.27, "beta": 78.52, "gamma": 82.22}, "sites": [["N", "2i", 0.2109, 0.1505, 0.2897], ["H", "2i", 0.0457, 0.8422, 0.6018], ["H", "2i", 0.0734, 0.7557, 0.0706], ["H", "2i", 0.0453, 0.1655, 0.6043], ["H", "2i", 0.1497, 0.5092, 0.3217], ["H", "2i", 0.16, 0.4532, 0.554], ["H", "2i", 0.2836, 0.2496, 0.8815], ["H", "2i", 0.3689, 0.3797, 0.0782], ["H", "2i", 0.3595, 0.6356, 0.8564], ["H", "2i", 0.372, 0.1691, 0.6084], ["H", "2i", 0.4117, 0.5161, 0.6434], ["H", "2i", 0.4128, 0.8384, 0.5996], ["H", "2i", 0.4753, 0.1436, 0.1999], ["Fe", "2i", 0.1228, 0.1673, 0.1278], ["B", "2i", 0.3435, 0.7351, 0.2635], ["C", "2i", 0.0021, 0.2864, 0.9927], ["C", "2i", 0.0408, 0.4751, 0.2839], ["C", "2i", 0.049, 0.941, 0.8218], ["C", "2i", 0.074, 0.4067, 0.1622], ["C", "2i", 0.0719, 0.6385, 0.8868], ["C", "2i", 0.0943, 0.155, 0.4018], ["C", "2i", 0.1466, 0.1599, 0.5178], ["C", "2i", 0.132, 0.5029, 0.6484], ["C", "2i", 0.1893, 0.2932, 0.9657], ["C", "2i", 0.2364, 0.3591, 0.0715], ["C", "2i", 0.2492, 0.6089, 0.816], ["C", "2i", 0.2656, 0.0159, 0.053], ["C", "2i", 0.2769, 0.542, 0.6986], ["C", "2i", 0.326, 0.163, 0.5195], ["C", "2i", 0.3849, 0.1506, 0.2914], ["C", "2i", 0.4463, 0.1588, 0.4039], ["O", "2i", 0.1656, 0.0076, 0.7893], ["O", "2i", 0.3515, 0.915, 0.9998], ["F", "2i", 0.1779, 0.8096, 0.245], ["F", "2i", 0.3232, 0.6824, 0.3885], ["F", "2i", 0.3987, 0.618, 0.1755], ["F", "2i", 0.4706, 0.8339, 0.2444]], "relaxed_in": "r²SCAN+rVV10", "starting_structure": "a measured one from the Crystallography Open Database"}, "values": {"refractive_index_at_long_wavelengths": 1.79, "electronic_permittivity": 3.19, "refractive_index_at_589_nm": 1.84, "refractive_index_at_589_nm_by_polarisation": {"at 41° from b": 1.76, "at 43° from a": 1.84, "at 48° from a": 1.92}, "birefringence_at_long_wavelengths": 0.147, "birefringence_at_589_nm": 0.157, "abbe_number": 20, "onset_of_direct_absorption_at_1_per_μm_eV": 3.95, "onset_above_band_gap_eV": 0.19, "onset_of_direct_absorption_at_10_per_μm_eV": 3.99, "direct_absorption_at_589_nm_per_μm": 0, "efficiency_of_an_ideal_solar_cell_0.5_μm_thick_by_direct_absorption_percent": 0.1}, "ground_state": {"method": "r²SCAN+rVV10", "program": "dft", "energy_above_hull_meV_per_atom": 219, "magnetic_order": "none"}, "notes_on_the_results": {"notes": ["Every transition is moved up by 1.00 eV, which makes the least direct gap 3.79 eV, as in HSE06. The band gap in HSE06 is 3.76 eV, and without phonons nothing is absorbed between the two.", "The transition across r²SCAN+rVV10's least direct gap, at the zone-boundary point k = (0, 0.5, 0), is forbidden or nearly so: its Kane energy 2|p|²/m is under 0.01 eV. The first transition at that point whose mean Kane energy is 1 eV or more lies 1.77 eV higher.", "Some polarisation reaches 1 per μm at 3.94 eV, and at 4.28 eV all of them do, a spread of 0.34 eV. The first polarisation lies at 16° from b and the last at 47° from c, 84° apart.", "Up to 11 eV, the mean ε₂, smoothed by 0.1 eV, has 6 peaks, of which the lowest in energy and the most prominent are 1.3 at 4.1 eV, 1.8 at 4.6 eV, 3.1 at 5.6 eV and 4.9 at 6.5 eV.", "If this gap lies between the filled and the empty d levels of Fe, HSE06 may overstate it, since in pyrite it sets such levels over 1 eV farther apart than GW does (Zhang and Jiang, 2021, Front. Chem. 9, 747972). The onsets would then be too high, and the index too low.", "The remaining notes are on the crystal's structure and ground state.", "Its volume ends 9% smaller than in the measured structure from which it began. The calculation leaves out thermal and zero-point expansion."]}, "run_times": {"this_property": ["HSE06 single point with band energies (74 atoms, 12 k-points, bands at 6 k-points): 57 s on 32 vCPUs (Intel Xeon).", "r²SCAN+rVV10 single point with independent-particle optics (74 atoms, 24 k-points, 12-point k-mesh for the optics, 328 bands, k·p interpolation between the k-points): 2.4 min on 16 vCPUs (Intel Xeon).", "r²SCAN+rVV10 single point with independent-particle optics (74 atoms, 24 k-points, 1 k-point for the optics, 113 empty bands): 75 s on 16 vCPUs (Intel Xeon).", "Together these used 89 vCPU-minutes."]}}